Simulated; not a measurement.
{"formula": "Nb6Mo5Fe", "space_group": "Immm", "property": "plasma frequency and Fermi velocity", "method": {"name": "r²SCAN", "program": "The DFT code and BoltzTraP2 26.3.1", "known_error": "In our tests on 28 metals, its plasma frequencies missed the measured ones by 13% in the median and were mostly too high, most of all in the magnets Fe and FeSn, at 1.7 and 2.6 times the measured."}, "notes": ["BoltzTraP2 interpolated the bands from 9182 irreducible k-points. The sums over the Fermi surface are at 300 K, without spin–orbit coupling, averaged over magnetic domains. The plasma frequency is Drude's, unscreened. All electrons are taken to have one mean free path λ, which isn't calculated. Correlations that make electrons heavier are left out.", "These are the figures of the magnetic order that is given, and can change much with that order.", "The remaining notes are on the crystal's structure and ground state.", "r²SCAN puts the magnetic metals Cr, Fe and Co too low in energy beside many of their compounds, so one that has been made can seem unstable, most of all where that element is among its competing phases.", "r²SCAN can give a metal moments that are too large, or that the real one lacks, and can choose the wrong order."], "caution": "The crystal's structure or ground state is in some doubt; see the notes after the results.", "values": {"plasma_frequency_eV": 4.71, "rms_fermi_velocity_1e5_m_per_s": 4.95, "resistivity_times_mean_free_path_1e-16_ohm_m2": 12.0, "lowest_plasma_frequency_eV": 4.09, "highest_plasma_frequency_eV": 5.38, "resistivity_times_mean_free_path_along_best_axis_1e-16_ohm_m2": 9.63, "resistivity_times_mean_free_path_along_worst_axis_1e-16_ohm_m2": 15.7}, "structure": {"cell": {"a": 4.522, "b": 6.402, "c": 13.585}, "sites": [["Nb", "4g", 0, 0.2508, 0], ["Nb", "8l", 0, 0.2496, 0.3342], ["Mo", "2b", 0, 0.5, 0.5], ["Mo", "4i", 0, 0, 0.1668], ["Mo", "4j", 0.5, 0, 0.3356], ["Fe", "2c", 0.5, 0.5, 0]], "relaxed_in": "r²SCAN", "starting_structure": "a calculated one from the Alexandria database"}, "ground_state": {"method": "r²SCAN", "program": "dft", "energy_above_hull_meV_per_atom": 36, "magnetic_order": "antiferromagnetic"}, "notes_on_the_results": {"notes": ["The plasma frequency is 5.38 eV along b, 4.57 along c and 4.09 along a, with a root mean square of 4.71. On their own k-mesh, these sums have 0.57 states per eV and atom at the Fermi level.", "The resistivity times λ is 9.63 × 10⁻¹⁶ Ω m² along b, 12.0 along c and 15.7 along a, with a harmonic mean of 12.0.", "The remaining notes are on the crystal's structure and ground state.", "A non-collinear magnetic order, of which none was calculated, is likely to be lower."]}, "run_times": {"this_property": ["r²SCAN single point with band energies, 61 runs (24 atoms, 240 k-points, spin-polarised): from 1.9 min (bands at 160 k-points) to 3.0 min (bands at 286 k-points) on 16 vCPUs (AMD EPYC), summing to 2.4 h.", "BoltzTraP2, band interpolation and Boltzmann transport, 4 runs (24 atoms): from 5 s (36 bands, 58 irreducible k-points) to 12 s (38 bands, 1,146 irreducible k-points) on 4 vCPUs (AMD EPYC), summing to 31 s.", "BoltzTraP2, band interpolation and Boltzmann transport, 2 runs (24 atoms, 38 bands): 54 s (3,172 irreducible k-points) and 5.4 min (9,182 irreducible k-points) on 32 vCPUs (AMD EPYC).", "Together these used 42 vCPU-hours."]}}